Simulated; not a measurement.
{"formula": "Tl2AgNbS4", "space_group": "Fddd", "property": "orbital make-up of the electronic states", "method": {"name": "r²SCAN+rVV10, with Löwdin's projections of the states", "program": "our DFT code", "known_error": "In our tests on 61 crystals, our DFT code and VASP agreed within 0.05 eV on a centre and 1 point on a share nine times in ten, but another choice of orbitals often changes a share by 10 to 60% of itself, and typically moves a centre by 0.1 eV, or by 0.3 for an early metal's d and 0.7 for a metal's p."}, "notes": ["Our DFT code projects the states on free atoms' orbitals, made orthogonal by Löwdin's method, and our own script averages over energy, so counts and shares are approximate.", "A shell's centre is the mean energy of the middle 80% of its filled states, over all its element's atoms, and its marks are the means around their 10% and 90% points. Its count includes its share of the bonds, so a formally empty shell has one too.", "Energies are from the valence-band top, and states are counted down to −12 eV, or −17 for Tl 6s, Tl 6p, Nb 4d and S 3p. A shell may have gaps between its marks, so its centre is a mean and needn't be a level. Weight in a distant band can pull a mark far out, and the centre too.", "The shares of the highest filled and the lowest empty state are means over any states that are degenerate with them. Those within 0.3 eV can differ, since a flatter band nearby can outweigh that state.", "The rest of the states lies in shells that aren't named, such as most elements' outer s, or in no orbital, as between the atoms. Most metals' empty p shells aren't projected on, so their neighbours' counts and shares take in part of that weight.", "These states are calculated without spin–orbit coupling, which would split Tl 6p.", "The remaining notes are on the crystal's structure and ground state.", "r²SCAN+rVV10 puts Cu's and Ag's filled d levels too high, so such a compound's gap is typically 0.6 to 1.1 eV too narrow, and can close."], "structure": {"origin_choice": 2, "cell": {"a": 5.909, "b": 13.043, "c": 22.056}, "sites": [["Tl", "16g", 0.125, 0.125, 0.4464], ["Ag", "8a", 0.125, 0.125, 0.125], ["Nb", "8b", 0.125, 0.125, 0.625], ["S", "32h", 0.0884, 0.2715, 0.9363]], "relaxed_in": "r²SCAN+rVV10", "starting_structure": "a calculated one, made by putting other elements into a structure from the Materials Project or the Crystallography Open Database and relaxing it with the learned potential PET-OMat"}, "values": {"filled_shells": {"Tl 6s": {"electrons_per_atom": 1.9, "centre_eV": -4.07, "lower_mark_eV": -5.5, "upper_mark_eV": -1.0}, "Tl 6p": {"electrons_per_atom": 0.9, "centre_eV": null, "lower_mark_eV": null, "upper_mark_eV": -0.9}, "Ag 4d": {"electrons_per_atom": 9.7, "centre_eV": -3.57, "lower_mark_eV": -4.5, "upper_mark_eV": -1.5}, "Nb 4d": {"electrons_per_atom": 4.0, "centre_eV": null, "lower_mark_eV": null, "upper_mark_eV": -1.4}, "S 3p": {"electrons_per_atom": 4.5, "centre_eV": -2.15, "lower_mark_eV": -4.4, "upper_mark_eV": -0.6}}, "shares_within_0.3_eV_of_the_valence_band_top_percent": {"S 3p": 72, "Ag 4d": 14, "Tl 6s": 8, "Tl 6p": 3, "Nb 4d": 2, "the rest": 2}, "shares_within_0.3_eV_of_the_conduction_band_bottom_percent": {"Nb 4d": 50, "Tl 6p": 24, "S 3p": 18, "Ag 4d": 2, "the rest": 6}, "shares_of_the_highest_filled_state_percent": {"S 3p": 73, "Ag 4d": 12, "Tl 6s": 11, "Nb 4d": 2, "the rest": 2}, "shares_of_the_lowest_empty_state_percent": {"Nb 4d": 54, "Tl 6p": 28, "S 3p": 13, "Ag 4d": 1, "the rest": 4}}, "ground_state": {"method": "r²SCAN+rVV10", "program": "our DFT code", "energy_above_hull_meV_per_atom": 11, "magnetic_order": "none"}, "notes_on_the_results": {"notes": ["Part of Tl 6p lies far down, among the s bands, which pull its lower mark down to −12.2 eV, and can pull its centre too, which comes out at −4.06 eV, so neither is given as a value.", "Part of Nb 4d lies far down, among the s bands, which pull its lower mark down to −8.9 eV, and can pull its centre too, which comes out at −3.00 eV, so neither is given as a value.", "The remaining notes are on the crystal's structure and ground state.", "The crystal lies 11 meV per atom above another structure of this formula, one built by analogy with a form of Tl₂AgTaS₄, in space group P2_1/c."]}, "run_times": {"this_property": ["Our DFT code, r²SCAN+rVV10 single point with density of states (16 atoms, 5×5×5 k-mesh, 11×11×11 k-mesh for the density of states): 50 s on 16 vCPUs (AMD EPYC)."]}}